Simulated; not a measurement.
{"formula": "K3Na(SeO4)2", "space_group": "P-3m1", "property": "elastic stiffness", "method": {"name": "r²SCAN, from the stresses under strains of about 1% with the atoms relaxed, at 0 K", "program": "dft", "known_error": "In our tests of r²SCAN on semiconductors and insulators without moments, the bulk modulus was typically 6% from the measured one (167 crystals), and the shear modulus 4%, mostly too high (57)."}, "notes": ["The constants are the independent ones, in Voigt's notation, with x along a and y in the plane of a and b.", "The first three moduli are a polycrystal's, as Hill's means of Reuss's and Voigt's bounds, and they give the sound speeds and the Debye temperature. The hydrostatic bulk modulus is a single crystal's, in the limit of zero pressure. The minimum conductivity is Cahill's estimate of what vibrations alone would carry in the same solid fully disordered, at high temperature, and isn't the crystal's.", "An elastically stable crystal can still have unstable vibrations.", "The remaining notes are on the crystal's structure and ground state.", "A measured crystal that otherwise matches it is reported with a distortion to a lower symmetry, which the calculated one lacks.", "The gap in r²SCAN is typically 20 to 30% too narrow, by our tests."], "values": {"bulk_modulus_GPa": 34.2, "shear_modulus_GPa": 20.8, "young_modulus_GPa": 52.0, "poisson_ratio": 0.25, "elastically_stable": true, "elastic_constants_GPa": {"C11": 63.6, "C12": 22.5, "C13": 13.3, "C33": 82.7, "C44": 16.8, "C14": -2.0}, "density_g_per_cm3": 3.2, "hydrostatic_bulk_modulus_GPa": 34.2, "bulk_modulus_bounds_GPa": [34.2, 34.2], "shear_modulus_bounds_GPa": [20.1, 21.6], "universal_anisotropy_index": 0.36, "bulk_over_shear_modulus": 1.64, "young_moduli_along_x_y_z_GPa": [54.3, 54.3, 78.6], "linear_compressibilities_along_x_y_z_per_TPa": [10.3, 10.3, 8.79], "longitudinal_sound_speed_km_per_s": 4.4, "transverse_sound_speed_km_per_s": 2.55, "mean_sound_speed_km_per_s": 2.83, "debye_temperature_K": 336, "minimum_lattice_thermal_conductivity_W_per_m_K": 0.84}, "structure": {"cell": {"a": 5.84, "c": 7.478}, "sites": [["K", "1a", 0, 0, 0], ["K", "2d", "1/3", "2/3", 0.3373], ["Na", "1b", 0, 0, 0.5], ["Se", "2d", "1/3", "2/3", 0.778], ["O", "2d", "1/3", "2/3", 0.9956], ["O", "6i", 0.181, 0.819, 0.698]], "relaxed_in": "r²SCAN", "starting_structure": "a calculated one from the Materials Project"}, "ground_state": {"method": "r²SCAN", "program": "dft", "energy_above_hull_meV_per_atom": 0, "magnetic_order": "none"}, "run_times": {"this_property": ["r²SCAN relaxation in a fixed cell for the elastic constants, 5 runs (14 atoms, 100 k-points): from 8 s (1 step) to 17 s (5 steps) on 16 vCPUs (AMD EPYC), summing to 69 s."]}}